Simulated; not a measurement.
{"material": "amorphous Sc₀.₆La₀.₄O₁.₅ on GaN", "family": "amorphous insulators on GaN and silicon carbide", "design": {"channel": "GaN", "host": "Sc", "guest": "La", "share": 0.4, "nitrogen": 0}, "what": "one cell of amorphous Sc₀.₆La₀.₄O₁.₅", "formula": "La16Sc24O60", "method": "Quenched from the melt with the learned potential PET-MAD, which also gave the vibrations, and relaxed with its cell in r²SCAN (our DFT code). The gap with vibrations is from one snapshot, so its difference from the gap at rest is noisy. A gap is at Γ. It passes over one filled level for every 20 anions, and up to as many empty ones that are spread over fewer than ten atoms. The optical permittivity is from r²SCAN in VASP.", "check_against_measurements": {"summary": "Barriers for holes were compared with 18 photoemission values from three groups, mostly of simple oxides on GaN. A change of insulator within one group's values was 0.63 eV off, against 1.03 eV for predicting no change, but among the metal oxides alone it was hardly better than predicting no change. Barriers for electrons failed the same check (1.6 eV off, no better than no change), and oxynitrides, the interface's own dipole and the other properties are unchecked.", "properties": {"barrier for holes": {"bar": "missed, with an error in a change of 0.63 eV, where 0.5 was allowed and predicting no change gives 1.03", "least_change_taken_as_resolved": "0.65 eV"}}, "failed": {"barrier for electrons": "an error in a change of 1.63 eV, against a bar of 0.50 and 1.60 for predicting no change"}}, "known_limit": "Against 12 measured cases on GaN and SiC, ten of this method's conduction edges were within about 0.8 eV, as often high as low. MgO's was about 3 eV too low, and that of an oxide of Al and Ti 1.5 eV too high. So a change in the barrier for electrons between insulators was no better than predicting none.", "caveats": ["By our own rule, a cell is partly crystallised if its cations' strongest Bragg peak is over half a perfect crystal's. Glassy ones have 0.15 to 0.4 of it, and some lie between.", "The hybrid's gaps of these glasses can miss those of real films by about 2 eV either way. Silica's is 9.9 eV against a measured 8.9 (Afanas'ev and Stesmans, 2000), and MgO's barriers on GaN are 2.3 eV for holes and 0.1 for electrons, against a measured 1.2 and 2.8 (Supardan and colleagues, 2019)."], "quench_ps": 13.8, "partly_crystallised": false, "density_g_cm3": 4.858, "optical_permittivity_zz": 4.177, "gap_ev": {"r2scan": 4.235, "hse06": 5.308, "dielectric_dependent_pbe0": 5.959, "dielectric_dependent_pbe0_with_vibrations": 5.622}, "cations": {"La": {"anions_around": 6.812, "median_bond_angstrom": 2.468}, "Sc": {"anions_around": 5.542, "median_bond_angstrom": 2.103}}, "largest_force_left_ev_angstrom": 0.014, "structure_from_learned_potential": {"lattice_angstrom": [[11.485, 0.0, 0.0], [0.0, 11.485, 0.0], [0.0, 0.0, 11.485]], "sites_fractional": [["O", 0.8847, 0.568, 0.5816], ["Sc", 0.6995, 0.553, 0.9021], ["O", 0.0055, 0.9935, 0.3532], ["O", 0.1219, 0.6777, 0.7009], ["Sc", 0.8873, 0.5692, 0.1476], ["Sc", 0.4028, 0.0372, 0.3726], ["O", 0.4523, 0.9272, 0.5074], ["Sc", 0.9808, 0.3302, 0.2978], ["O", 0.3496, 0.6925, 0.5911], ["O", 0.0398, 0.2155, 0.1823], ["La", 0.8414, 0.8096, 0.9518], ["O", 0.1835, 0.2742, 0.6158], ["Sc", 0.1512, 0.5669, 0.2058], ["O", 0.0321, 0.4516, 0.7752], ["O", 0.8225, 0.4113, 0.0665], ["La", 0.4313, 0.7507, 0.4008], ["La", 0.1053, 0.0894, 0.5247], ["Sc", 0.7404, 0.2733, 0.9522], ["O", 0.548, 0.1404, 0.3401], ["La", 0.7286, 0.8061, 0.6475], ["O", 0.8861, 0.6045, 0.8956], ["O", 0.3469, 0.0684, 0.7067], ["Sc", 0.9639, 0.6196, 0.7304], ["La", 0.6807, 0.5478, 0.4348], ["O", 0.5232, 0.8788, 0.2453], ["O", 0.5291, 0.213, 0.554], ["O", 0.7582, 0.6673, 0.0875], ["O", 0.5792, 0.5052, 0.772], ["O", 0.6633, 0.7164, 0.841], ["Sc", 0.4726, 0.2981, 0.3976], ["Sc", 0.8441, 0.0669, 0.7634], ["O", 0.7078, 0.2129, 0.1132], ["La", 0.2433, 0.2359, 0.1558], ["O", 0.4434, 0.811, 0.7828], ["O", 0.0033, 0.6672, 0.2447], ["O", 0.7982, 0.727, 0.4072], ["O", 0.0281, 0.7695, 0.4672], ["O", 0.3697, 0.3869, 0.5204], ["O", 0.2846, 0.5921, 0.1026], ["Sc", 0.3799, 0.9122, 0.1373], ["Sc", 0.4834, 0.649, 0.7112], ["La", 0.9233, 0.3598, 0.6116], ["La", 0.4486, 0.4895, 0.1679], ["O", 0.3061, 0.901, 0.3101], ["O", 0.8003, 0.1942, 0.6583], ["O", 0.1337, 0.4167, 0.2847], ["Sc", 0.8603, 0.8964, 0.3962], ["O", 0.8553, 0.4822, 0.3014], ["Sc", 0.131, 0.9666, 0.9815], ["Sc", 0.3576, 0.9034, 0.6498], ["O", 0.0372, 0.5137, 0.0694], ["O", 0.381, 0.0815, 0.1895], ["O", 0.2102, 0.1156, 0.9889], ["O", 0.032, 0.277, 0.4508], ["O", 0.8266, 0.2405, 0.3087], ["O", 0.0052, 0.0256, 0.6974], ["O", 0.2232, 0.8583, 0.0831], ["Sc", 0.2114, 0.3685, 0.4408], ["La", 0.7163, 0.1403, 0.4585], ["O", 0.2973, 0.1599, 0.4398], ["O", 0.7364, 0.3773, 0.527], ["O", 0.5879, 0.6732, 0.5687], ["La", 0.3867, 0.148, 0.8933], ["O", 0.7948, 0.9633, 0.5382], ["O", 0.1385, 0.5113, 0.5219], ["Sc", 0.4624, 0.4181, 0.8923], ["O", 0.3631, 0.56, 0.827], ["La", 0.1209, 0.8437, 0.2757], ["Sc", 0.949, 0.4471, 0.931], ["O", 0.3695, 0.3343, 0.0196], ["Sc", 0.0744, 0.8609, 0.7067], ["O", 0.8527, 0.1447, 0.9201], ["O", 0.9809, 0.9273, 0.0614], ["O", 0.4728, 0.7623, 0.0386], ["Sc", 0.183, 0.687, 0.5281], ["O", 0.351, 0.3532, 0.2878], ["O", 0.6825, 0.8883, 0.0479], ["La", 0.2926, 0.7144, 0.9378], ["O", 0.5546, 0.637, 0.2781], ["Sc", 0.9426, 0.6329, 0.4183], ["O", 0.232, 0.6731, 0.3501], ["O", 0.9121, 0.7897, 0.7453], ["O", 0.1704, 0.869, 0.8481], ["O", 0.7924, 0.3991, 0.8337], ["O", 0.5817, 0.2567, 0.8828], ["Sc", 0.6101, 0.7539, 0.1507], ["La", 0.2304, 0.4578, 0.7026], ["Sc", 0.5677, 0.8659, 0.9061], ["La", 0.5968, 0.0556, 0.1565], ["O", 0.7162, 0.9439, 0.8013], ["La", 0.626, 0.3248, 0.6901], ["O", 0.3879, 0.3175, 0.7595], ["O", 0.1953, 0.8936, 0.5809], ["O", 0.5935, 0.3948, 0.3084], ["O", 0.4713, 0.9905, 0.9885], ["Sc", 0.7346, 0.3504, 0.2153], ["La", 0.8948, 0.0896, 0.156], ["O", 0.7651, 0.9971, 0.2913], ["Sc", 0.3566, 0.2189, 0.6126], ["O", 0.5779, 0.4859, 0.0106]]}, "structure_after_r2scan": {"lattice_angstrom": [[11.531, 0.605, -0.025], [0.605, 11.286, 0.297], [-0.025, 0.297, 11.233]], "sites_fractional": [["O", 0.8756, 0.5711, 0.6292], ["Sc", 0.711, 0.5234, 0.8937], ["O", 0.0118, 0.955, 0.3436], ["O", 0.1401, 0.6811, 0.7471], ["Sc", 0.916, 0.5797, 0.1854], ["Sc", 0.4078, 0.0454, 0.3382], ["O", 0.4521, 0.9383, 0.4963], ["Sc", 0.9547, 0.3276, 0.3157], ["O", 0.3476, 0.6326, 0.6157], ["O", 0.0495, 0.1807, 0.2511], ["La", 0.8421, 0.826, 0.9632], ["O", 0.1912, 0.2902, 0.6393], ["Sc", 0.1857, 0.5468, 0.2254], ["O", 0.0526, 0.4538, 0.8059], ["O", 0.8681, 0.4158, 0.1286], ["La", 0.4279, 0.7549, 0.4162], ["La", 0.1112, 0.0764, 0.4583], ["Sc", 0.783, 0.2016, 0.9023], ["O", 0.5266, 0.1748, 0.2859], ["La", 0.7242, 0.7713, 0.6462], ["O", 0.8782, 0.5984, 0.909], ["O", 0.3408, 0.0768, 0.6859], ["Sc", 0.9775, 0.6242, 0.7561], ["La", 0.6902, 0.5413, 0.4295], ["O", 0.5225, 0.9335, 0.2364], ["O", 0.521, 0.2238, 0.5144], ["O", 0.7885, 0.7041, 0.1356], ["O", 0.5949, 0.4721, 0.7755], ["O", 0.639, 0.6887, 0.8372], ["Sc", 0.4483, 0.3323, 0.3529], ["Sc", 0.841, 0.0089, 0.7165], ["O", 0.7433, 0.196, 0.081], ["La", 0.2163, 0.2563, 0.1573], ["O", 0.4276, 0.8056, 0.782], ["O", 0.0313, 0.6557, 0.2845], ["O", 0.8018, 0.7288, 0.4397], ["O", 0.0187, 0.7641, 0.525], ["O", 0.3409, 0.3925, 0.488], ["O", 0.2669, 0.6581, 0.1117], ["Sc", 0.3767, 0.922, 0.1176], ["Sc", 0.4901, 0.6307, 0.731], ["La", 0.9243, 0.3458, 0.6572], ["La", 0.4652, 0.5667, 0.1403], ["O", 0.3039, 0.9078, 0.2959], ["O", 0.7963, 0.1844, 0.716], ["O", 0.1149, 0.3997, 0.2989], ["Sc", 0.8771, 0.882, 0.4287], ["O", 0.8774, 0.5017, 0.3514], ["Sc", 0.0772, 0.0019, 0.9541], ["Sc", 0.3591, 0.9153, 0.6442], ["O", 0.0671, 0.5167, 0.0841], ["O", 0.3491, 0.096, 0.1623], ["O", 0.1269, 0.1656, 0.9796], ["O", 0.0141, 0.2766, 0.4804], ["O", 0.8062, 0.2433, 0.3029], ["O", 0.9925, 0.018, 0.6188], ["O", 0.2221, 0.9045, 0.0458], ["Sc", 0.1709, 0.3702, 0.4693], ["La", 0.6886, 0.1289, 0.4203], ["O", 0.2883, 0.1792, 0.4103], ["O", 0.7475, 0.3732, 0.5491], ["O", 0.5781, 0.6662, 0.5718], ["La", 0.3048, 0.1498, 0.8704], ["O", 0.7735, 0.962, 0.5531], ["O", 0.1112, 0.5276, 0.5398], ["Sc", 0.4843, 0.3794, 0.9025], ["O", 0.3844, 0.5486, 0.8699], ["La", 0.1384, 0.8248, 0.2295], ["Sc", 0.9705, 0.442, 0.9644], ["O", 0.3841, 0.2805, 0.9995], ["Sc", 0.0736, 0.8613, 0.6798], ["O", 0.8965, 0.0438, 0.8986], ["O", 0.9909, 0.9003, 0.0785], ["O", 0.4924, 0.772, 0.0563], ["Sc", 0.194, 0.6844, 0.5297], ["O", 0.3391, 0.4235, 0.2247], ["O", 0.6691, 0.9171, 0.035], ["La", 0.2663, 0.7412, 0.9121], ["O", 0.5619, 0.6712, 0.2849], ["Sc", 0.9564, 0.6175, 0.46], ["O", 0.254, 0.6662, 0.3643], ["O", 0.9172, 0.8114, 0.7562], ["O", 0.1569, 0.9224, 0.8185], ["O", 0.8345, 0.3662, 0.8734], ["O", 0.6086, 0.2296, 0.8852], ["Sc", 0.6332, 0.8032, 0.1764], ["La", 0.2465, 0.4698, 0.7228], ["Sc", 0.5598, 0.8617, 0.8983], ["La", 0.5539, 0.1149, 0.0807], ["O", 0.695, 0.9208, 0.7909], ["La", 0.6153, 0.2956, 0.6746], ["O", 0.4062, 0.3113, 0.7479], ["O", 0.2168, 0.8689, 0.563], ["O", 0.5876, 0.4176, 0.2895], ["O", 0.4427, 0.0003, 0.9549], ["Sc", 0.7177, 0.3493, 0.1671], ["La", 0.9011, 0.072, 0.1826], ["O", 0.7747, 0.9804, 0.3026], ["Sc", 0.3577, 0.2261, 0.5863], ["O", 0.6113, 0.4512, 0.0265]]}, "run_times": ["r²SCAN and HSE06 on the channel's crystal in our DFT code (4 atoms): 11 s on 16 vCPUs (Intel Xeon).", "melt, quench and vibrations of the glass with PET-MAD, 6 runs (100 atoms): 1,692 to 2,012 s each on 4 vCPUs (AMD EPYC).", "r²SCAN relaxation of the glass in our DFT code, 6 runs (100 atoms): 200 to 399 s each on 16 vCPUs (AMD EPYC, Intel Xeon).", "levels of the glass in our DFT code, once with HSE06 and twice with dielectric-dependent PBE0, 6 runs (100 atoms): 235 to 506 s each on 16 vCPUs (AMD EPYC, Intel Xeon).", "melt and quench of the insulator on the channel with PET-MAD, 10 runs (282 atoms): 1,252 to 2,584 s each on 16 vCPUs (AMD EPYC).", "r²SCAN relaxation of the stack in our DFT code, 10 runs (372 atoms): 445 to 986 s each on 16 vCPUs (Intel Xeon)."]}